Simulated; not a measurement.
{"material": "amorphous Si₆₃N₂₂H₁₅ at 2.048 g/cm³", "family": "covalent amorphous films", "design": {"base": "Si", "second": "N", "second_percent": 22, "third": "H", "third_percent": 15, "fourth": null, "fourth_percent": 0, "packing": 83}, "nominal_atomic_percent": {"H": 15.0, "N": 22.0, "Si": 63.0}, "method": "Learned potentials (NEPs) cooled 6 melts of about 114 atoms (starting temperature 3100 to 3500 K) at 6.9 to 28 K/ps, at the design's density. Of several coolings of each, the amorphous one of lowest energy was annealed by the learned potential PET-MAD. The amorphous ones were 6 from NEP89. r²SCAN+rVV10 then relaxed each glass's atoms at 0 K. Springs hindered gas molecules from forming while it was hot, and where there is Si they also hinder any O from bonding to C or H. The density is an input. So fast a quench leaves far more dangling bonds than a real film has, and the composition may really crystallise or unmix. VASP then calculated the cells in r²SCAN+rVV10 at one k-point, without spin. A cell counts as relaxed if no force is over 0.15 eV/Å. A learned potential proposes how the ions follow a strain or a field, and directions in which it slides are pinned. That can leave one cell's modulus a fifth too high. The moduli are Voigt's averages, an upper bound. Neighbours are counted within 0.4 Å of the sum of their covalent radii but not across four-membered rings, and their means are over the atoms other than hydrogen. The mean bond length averages each kind of bond's median, and leaves out bonds to hydrogen. The formation energy is from the elements' crystals and molecules, whose runs had their own cutoff and k-meshes, with no correction. The electrons' responses are plain r²SCAN's. The spectrum is of independent electrons on a finer mesh, with the empty bands raised by HSE06's shift. The index is at 633 nm, from ε∞ in a finite field, with that spectrum's dispersion. A defect's absorption can pull a cell's index below √ε∞.", "check_against_measurements": {"summary": "Against measurements on deposited films, at their measured densities, this method's mean error, and its root-mean-square error in a change, were: Young's modulus 15% high and 31% (9 cases, and 4 with no value); index 31% high and 76% (10 cases, and 7 with no value); dielectric constant κ 4% low and 23% (13 cases, and 1 with no value). Over amorphous materials of all sorts, they were 1% high and 2% for 50 bond lengths, and 1% high and 13% for 53 coordination numbers. The index did no better than predicting no change. No formation energy or thermal conductivity was compared.", "properties": {"Young's modulus": {"bar": "missed, with an error in a change of 31%, against a bar of 22% and 143% for predicting no change", "least_change_taken_as_resolved": "37%"}, "dielectric constant κ": {"bar": "missed, with an error in a change of 23%, against a bar of 15% and 40% for predicting no change", "least_change_taken_as_resolved": "27%"}, "mean bond length": {"bar": "missed, with an error in a change of 2.7% among films, against a bar of 2% and 22% for predicting no change", "least_change_taken_as_resolved": "4%"}, "mean coordination number": {"bar": "missed, with an error in a change of 13% (15% among films), against a bar of 10% and 69% for predicting no change", "least_change_taken_as_resolved": "17%"}}, "failed": {"refractive index": "an error in a change of 76%, against a bar of 3.5% and 18% for predicting no change"}}, "caution": "Some of these results are doubtful; see the notes after them.", "density_g_per_cm3": {"mean": 2.048, "standard_error": 0.0, "cells": 6}, "youngs_modulus_gpa": {"mean": 89.575, "standard_error": 2.097, "cells": 6}, "refractive_index": {"mean": 3.112, "standard_error": 0.107, "cells": 2}, "static_dielectric_constant": {"mean": 11.019, "standard_error": 0.327, "cells": 2}, "mean_coordination": {"mean": 3.68, "standard_error": 0.021, "cells": 6}, "mean_bond_length_angstrom": {"mean": 2.12, "standard_error": 0.004, "cells": 6}, "formation_energy_ev_per_atom": {"mean": -0.204, "standard_error": 0.006, "cells": 6}, "pressure_gpa": {"mean": -3.303, "standard_error": 0.459, "cells": 6}, "reuss_lower_bound_on_youngs_modulus_gpa": 86.027, "neighbours": {"H": {"N": {"number": 0.176, "median_distance_angstrom": 1.017}, "Si": {"number": 0.833, "median_distance_angstrom": 1.492}}, "N": {"H": {"number": 0.12, "median_distance_angstrom": 1.017}, "Si": {"number": 2.887, "median_distance_angstrom": 1.757}}, "Si": {"H": {"number": 0.198, "median_distance_angstrom": 1.492}, "N": {"number": 1.009, "median_distance_angstrom": 1.757}, "Si": {"number": 2.709, "median_distance_angstrom": 2.391}}}, "notes_on_the_results": {"remarks": ["Cell 1 gave no response to a field. Its ε∞ was very uneven or far too large, as a level in the gap can make it, and is left out.", "Cell 3 gave no response to a field. Its ε∞ was very uneven or far too large, as a level in the gap can make it, and is left out.", "Cell 2's response to a field is kept, but is doubtful. Its gap in r²SCAN is under 0.25 eV on the spectrum's finer mesh, and defect levels often inflate such a cell's ε∞, which here is 8.5.", "Where a cell's gap on that mesh is over 0.25 eV, ε∞ is 8.4.", "HSE06's highest filled and lowest empty levels at Γ, which may be a defect's, lie 0.32, 0.47, 0.68, 0.93 eV apart in the cells. It puts the six levels on each side of the gap 0.40 eV further apart, on average, than r²SCAN does.", "The cells' own indices are 3.005, 3.218.", "These cells' mean spectrum absorbs at the index's wavelength (α is about 70,000 cm⁻¹), so that figure is the real part."]}, "run_times": ["melt and quenches on learned NEPs in LAMMPS, and an anneal on PET-MAD-S 1.6, 6 runs (113 to 114 atoms): 2,603 to 6,301 s each on 4 vCPUs (AMD EPYC, Intel Xeon).", "r²SCAN+rVV10 relaxation in VASP, 6 runs (113 to 114 atoms): 687 to 2,505 s each on 16 vCPUs (AMD EPYC).", "r²SCAN response to a field in VASP, 4 runs (113 to 114 atoms): 2,425 to 3,108 s each on 16 vCPUs (AMD EPYC).", "r²SCAN+rVV10 force constants in VASP, 3 runs (113 to 114 atoms): 1,004 to 1,307 s each on 16 vCPUs (AMD EPYC).", "r²SCAN+rVV10 elastic constants in VASP, 6 runs (113 to 114 atoms): 1,126 to 2,135 s each on 16 vCPUs (AMD EPYC, Intel Xeon).", "HSE06 levels in VASP, 4 runs (113 to 114 atoms): 142 to 451 s each on 16 vCPUs (AMD EPYC).", "r²SCAN optical spectrum in VASP, 4 runs (113 to 114 atoms): 458 to 951 s each on 16 vCPUs (AMD EPYC, Intel Xeon).", "r²SCAN+rVV10 force constants in VASP, with no result: 951 s on 16 vCPUs (AMD EPYC)."]}